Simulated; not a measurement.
{"material": "A free film of antipolar orthorhombic (Pbca) ZrO2 with (211) faces, 5 layers of cations thick, at its crystal's own lattice, bare", "series": ["A free film of ZrO2 with faces that come from the fluorite cube's {111}, 5 layers of cations thick, at its crystal's own lattice, bare. What changes is the phase and its face.", "A free film of ZrO2, about 1.5 nm thick, at its crystal's own lattice, bare. What changes is the phase and its face.", "A free film of a compound in the phase antipolar orthorhombic (Pbca) with (211) faces, 5 layers of cations thick, at its crystal's own lattice, bare. What changes is the compound.", "A free film of antipolar orthorhombic (Pbca) ZrO2 with (211) faces, at its crystal's own lattice, bare. What changes is the thickness.", "A free film of antipolar orthorhombic (Pbca) ZrO2 with (211) faces, 5 layers of cations thick, bare. What changes is the strain.", "A free film of antipolar orthorhombic (Pbca) ZrO2 with (211) faces, 5 layers of cations thick, at its crystal's own lattice, with both faces ended alike. What changes is the ending."], "method": "Plane-wave PAW DFT in VASP 6.6.1, with static nuclei and a 600 eV cutoff, on a neutral periodic film of Zr40O80 with 14 Å of vacuum and a dipole correction. It was cut from the crystal's r²SCAN+rVV10 structure (indexed on a cell of 10.068, 5.263 and 5.085 Å at 90.0°, 90.0° and 90.0°), with a face of 7.318 × 12.447 Å at 88.8°. Energies are on a 1×1 k-mesh that is shifted off Γ. Levels are on a 2×2 one with Γ, which can miss a band's edge, and so are HSE06's energies, as differences from r²SCAN+rVV10's. One-shot HSE06 is HSE06's energy and levels on r²SCAN+rVV10's orbitals, without self-consistency. There is no vibrational energy, substrate or electrode. The learned potential PET-MAD, with an electrostatic term of ours, relaxed 417 arrangements of a face on 1 cut between the layers of cations, with the inside held, and then 26 whole films. It also relaxed 11 starts made from the forms that like films take at another thickness or strain, in a smaller cell or in a like compound. With steps from PET-MAD, r²SCAN+rVV10 relaxed 1 structure. No larger cell was searched, and no other phase unless this film or a like one fell into it. Every atom was free, with no symmetry. The other functionals' values are single points on that structure and on its crystal's. By our own marks, a film keeps its phase if at most a twentieth of its middle layers' bonds break, as few are new, and as vectors they lie within 0.35 Å of the crystal's on average. A bond that moves by over 1.2 Å counts as broken.", "known_errors": ["r²SCAN+rVV10's bare surface energies, as means over Wulff shapes, against 17 measured on oxides, nearly all by calorimetry on powders: 28% off on average (our mark is 25%), and 7 are too large in size; the changes between them are 79% off (mark 50%), and 37 of 49 go the right way. This missed our marks. The measurements disagree too: monoclinic ZrO2 has 3.45 J/m² by its heat of solution (Radha et al., 2009), and 1.93 by that of adsorbing water (Drazin and Castro, 2015).", "r²SCAN+rVV10's shifts of the outer atoms, against 18 from diffraction on TiO2, Al2O3, MgO and ZnO: 64% off on average (our mark is 40%), and 12 are too large in size; 16 of 18 have the right sign. This missed our marks.", "The crystals' ionisation energies in HSE06, one-shot or self-consistent, against 9 from photoemission on oxides and GaN: 7% off on average (our mark is 10%), and 3 are too large in size; the changes between them are 71% off (mark 50%), and 24 of 27 go the right way. This missed our marks.", "A search with twice the effort, from another seed, found a lower form, by over 0.02 J/m², in 0 of 40 bare films that keep their phase. The largest gain was 0.00 J/m², or 0% of their mean surface energy.", "The records give the forms so found, but a film with no such start may have missed as much.", "In PBEsol, Quantum ESPRESSO's energies for each area differ from VASP's by 1.1% on average, in 82 of our bare films.", "On average over the 319 of our bare ZrO2 films that had both, one-shot HSE06 differs from self-consistent HSE06 by 0.2% in the energy for each area, +0.05 eV (+0.6%) in the ionisation energy and +0.12 eV (+2.4%) in the gap."], "thickness_at_the_crystal's_density_nm": 1.48, "r²SCAN+rVV10_phase": "Of the 106 bonds that its middle has as cut, it has broken 0, and it has made 0 new. As vectors they lie 0.03 Å from the crystal's. The coordination there is 6.8. So it keeps its phase.", "energies": {"about": "The film's energy over that of its crystal, for the area of its two faces, so it's their mean.", "surface_energy_J_per_m2": {"r²SCAN+rVV10": 1.485, "r²SCAN": 1.244, "PBEsol": 1.193, "LDA": 1.434, "one-shot HSE06": 1.147, "spread_as_percent_of_the_main_value": 23}, "the_compound's_usual_phase": "monoclinic (P2₁/c)", "the_film's_energy_over_that_phase's_crystal_meV_per_cation": {"r²SCAN+rVV10": 443.0, "r²SCAN": 393.2, "PBEsol": 380.0, "LDA": 434.1, "one-shot HSE06": 380.4}, "its_own_crystal's_part_of_that_meV_per_cation": {"r²SCAN+rVV10": 21.0, "r²SCAN": 39.8, "PBEsol": 41.0, "LDA": 26.4, "one-shot HSE06": 54.5}}, "r²SCAN+rVV10_stress": {"about": "The film's stress beyond its crystal's, as the mean of its two faces. It's positive where a face would shrink, and x is along the cell's first axis.", "surface_stress_N_per_m": {"xx": 3.61, "yy": 3.62, "xy": 0.12}}, "levels_eV": {"the_top's_vacuum_over_the_bottom's": {"r²SCAN+rVV10": 0.0, "r²SCAN": 0.0, "PBEsol": 0.0, "LDA": 0.0}, "about_the_edges": "Against the vacuum beside each face. The film's own edges are its last filled and first empty levels, wherever in the film they lie. The crystal's edges are those of the bulk, placed by the mean potential at the middle layers' cations, so they leave out surface states and confinement.", "the_film's_own_edges": {"r²SCAN+rVV10": {"top": {"ionisation_energy": 7.06, "electron_affinity": 3.06}, "bottom": {"ionisation_energy": 7.06, "electron_affinity": 3.06}, "gap": 4.0}, "one-shot HSE06": {"top": {"ionisation_energy": 7.8, "electron_affinity": 2.61}, "bottom": {"ionisation_energy": 7.8, "electron_affinity": 2.61}, "gap": 5.19}}, "the_crystal's_edges": {"r²SCAN+rVV10": {"top": {"ionisation_energy": 7.42, "electron_affinity": 3.08}, "bottom": {"ionisation_energy": 7.42, "electron_affinity": 3.08}, "gap": 4.34}, "one-shot HSE06": {"top": {"ionisation_energy": 8.17, "electron_affinity": 2.62}, "bottom": {"ionisation_energy": 8.17, "electron_affinity": 2.62}, "gap": 5.55}}}, "r²SCAN+rVV10_structure": {"about": "Coordinations are Hoppe's effective ones, with their weighted bond lengths. An anion's charge is Bader's, with its hydrogens'. A face's anions are those down to 1.2 Å under its outer layer of cations.", "space_group_within_0.05_A": "P-1", "its_cut_leaves_two_like_faces": true, "the_crystal": {"coordination": 6.8, "bond_A": 2.151, "bader_charge_e": 2.68, "anions": ["8 O on 3 cations at 2.12 Å, -1.34 e", "8 O on 4 cations at 2.19 Å, -1.35 e"]}, "layers_of_cations_from_the_top": {"coordination": [5.7, 6.8, 6.8, 6.8, 5.7], "bond_A": [2.126, 2.149, 2.15, 2.149, 2.126], "bader_charge_e": [2.65, 2.68, 2.68, 2.68, 2.65]}, "spacings_between_them_A": [2.968, 2.963, 2.963, 2.968], "their_changes_from_the_crystal's_percent": [0.3, 0.1, 0.1, 0.3], "each_face's_anions_and_any_foreign_ones_inside": {"top": ["3 O on 2 cations at 2.00 Å, -1.26 e", "8 O on 3 cations at 2.17 Å, -1.34 e", "4 O on 4 cations at 2.19 Å, -1.35 e"], "bottom": ["3 O on 2 cations at 2.00 Å, -1.26 e", "8 O on 3 cations at 2.17 Å, -1.34 e", "4 O on 4 cations at 2.19 Å, -1.35 e"]}, "cell_A": [[7.318, 0.0, 0.0], [0.251, 12.445, 0.0], [0.0, 0.0, 28.2]], "fractional_positions": {"O": "0.4959 0.0905 0.7515; 0.8808 0.9877 0.7443; 0.6054 0.4936 0.7433; 0.7511 0.2676 0.7418; 0.2146 0.7488 0.7377; 0.2411 0.2863 0.7360; 0.7249 0.7677 0.7342; 0.9982 0.5049 0.7201; 0.2454 0.9483 0.7186; 0.9895 0.1665 0.6902; 0.4786 0.6688 0.6879; 0.9751 0.6926 0.6773; 0.6160 0.9521 0.6770; 0.4807 0.2037 0.6761; 0.3487 0.4584 0.6750; 0.7397 0.3735 0.6656; 0.9860 0.9089 0.6489; 0.0962 0.3238 0.6402; 0.3585 0.8211 0.6393; 0.2422 0.0842 0.6378; 0.7190 0.5806 0.6350; 0.7378 0.1117 0.6306; 0.2203 0.6107 0.6247; 0.7238 0.7774 0.6120; 0.4777 0.3306 0.5955; 0.9785 0.4996 0.5846; 0.4721 0.9935 0.5826; 0.9695 0.0237 0.5745; 0.4783 0.5277 0.5744; 0.8487 0.2845 0.5707; 0.0994 0.7876 0.5699; 0.2240 0.1926 0.5620; 0.4675 0.7454 0.5435; 0.5998 0.1464 0.5348; 0.8386 0.6483 0.5339; 0.7276 0.9109 0.5326; 0.2116 0.4091 0.5295; 0.2241 0.9420 0.5230; 0.7139 0.4369 0.5195; 0.2133 0.6064 0.5083; 0.9690 0.1558 0.4917; 0.4683 0.3254 0.4804; 0.9586 0.8203 0.4769; 0.9706 0.3532 0.4704; 0.4552 0.8515 0.4673; 0.3439 0.1141 0.4660; 0.5826 0.6160 0.4652; 0.7152 0.0170 0.4565; 0.9585 0.5697 0.4379; 0.0834 0.9748 0.4301; 0.3339 0.4779 0.4291; 0.7039 0.2346 0.4255; 0.2132 0.7387 0.4255; 0.7107 0.7689 0.4173; 0.2038 0.2628 0.4154; 0.7045 0.4317 0.4044; 0.4587 0.9850 0.3879; 0.9622 0.1517 0.3753; 0.4448 0.6507 0.3693; 0.4633 0.1816 0.3649; 0.9404 0.6782 0.3622; 0.8239 0.9413 0.3606; 0.0863 0.4386 0.3597; 0.1966 0.8534 0.3510; 0.4428 0.3885 0.3343; 0.8339 0.3039 0.3249; 0.7018 0.5586 0.3239; 0.5662 0.8103 0.3230; 0.2074 0.0695 0.3226; 0.7038 0.0936 0.3121; 0.1931 0.5958 0.3097; 0.9369 0.8140 0.2814; 0.1843 0.2572 0.2798; 0.4576 0.9948 0.2657; 0.9415 0.4760 0.2639; 0.9675 0.0135 0.2622; 0.4313 0.4946 0.2581; 0.5772 0.2686 0.2565; 0.3014 0.7747 0.2556; 0.6865 0.6720 0.2485", "Zr": "0.9922 0.8562 0.7164; 0.5159 0.3545 0.7157; 0.7229 0.0983 0.7124; 0.2769 0.1196 0.7120; 0.9782 0.3340 0.7097; 0.7383 0.6104 0.7092; 0.4577 0.8368 0.7076; 0.2069 0.6076 0.6991; 0.9955 0.1769 0.6131; 0.4929 0.6795 0.6093; 0.7436 0.9424 0.6086; 0.2454 0.4388 0.6059; 0.4664 0.1663 0.6036; 0.9539 0.6697 0.6017; 0.2096 0.9307 0.5995; 0.7115 0.4282 0.5984; 0.4881 0.0042 0.5060; 0.9812 0.5069 0.5047; 0.7361 0.2674 0.5017; 0.2318 0.7690 0.5008; 0.9511 0.9932 0.4991; 0.4461 0.4948 0.4982; 0.2008 0.2553 0.4953; 0.6948 0.7583 0.4939; 0.4707 0.3340 0.4016; 0.9732 0.8319 0.4004; 0.2287 0.0927 0.3982; 0.7161 0.5961 0.3963; 0.9367 0.3237 0.3940; 0.4392 0.8200 0.3914; 0.6895 0.0828 0.3906; 0.1872 0.5856 0.3868; 0.9757 0.1546 0.3008; 0.7242 0.9257 0.2923; 0.4441 0.1520 0.2907; 0.2041 0.4282 0.2903; 0.9057 0.6426 0.2879; 0.4594 0.6643 0.2875; 0.6664 0.4077 0.2842; 0.1895 0.9059 0.2836"}}, "run_times": ["a crystal's r²SCAN+rVV10 relaxation in VASP, with steps from PET-MAD, 2 runs (12 to 24 atoms): 274 to 554 s each on 16 vCPUs (AMD EPYC).", "a search of the faces with the learned potential PET-MAD, 2 runs (120 atoms): 592 to 743 s each on 16 vCPUs (AMD EPYC, Intel Xeon).", "a film's r²SCAN+rVV10 relaxation in VASP, with steps from PET-MAD (120 atoms): 1,663 s on 32 vCPUs (AMD EPYC).", "relaxations with the learned potential PET-MAD, 2 runs (120 atoms): 70 to 107 s each on 8 vCPUs (AMD EPYC, Intel Xeon).", "a film's single points in VASP, in r²SCAN+rVV10, r²SCAN, PBEsol and the LDA, with Bader's charges by critic2 (120 atoms): 2,726 s on 32 vCPUs (Intel Xeon).", "a film's one-shot HSE06 single point in VASP, after one in r²SCAN+rVV10 (120 atoms): 7,432 s on 32 vCPUs (AMD EPYC).", "a crystal's single points in VASP, in r²SCAN+rVV10, r²SCAN, PBEsol and the LDA, with Bader's charges by critic2 (24 atoms): 391 s on 8 vCPUs (AMD EPYC).", "a crystal's one-shot HSE06 single point in VASP, after one in r²SCAN+rVV10, 2 runs (24 atoms): 330 to 955 s each on 16 vCPUs (AMD EPYC).", "a crystal's single points in VASP, in r²SCAN+rVV10, r²SCAN, PBEsol and the LDA, with Bader's charges by critic2, 2 runs (12 to 24 atoms): 179 to 523 s each on 16 vCPUs (AMD EPYC).", "a crystal's one-shot HSE06 single point in VASP, after one in r²SCAN+rVV10 (12 atoms): 197 s on 8 vCPUs (AMD EPYC)."]}